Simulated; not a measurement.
{"material": "A free film of monoclinic (P2₁/c) Hf0.5Zr0.5O2 with (-111) faces, 6 layers of cations thick, at its crystal's own lattice, bare, doped with 1 × (1 Ti for Hf) in the cell", "series": ["A free film of a compound in the phase monoclinic (P2₁/c) with (-111) faces, 6 layers of cations thick, at its crystal's own lattice, bare, doped with 1 × (1 Ti for the host's cation) in the cell. What changes is the compound.", "A free film of monoclinic (P2₁/c) Hf0.5Zr0.5O2 with (-111) faces, 6 layers of cations thick, at its crystal's own lattice, bare, doped with 1 × (a dopant's neutral group) in the cell. What changes is the dopant.", "A free film of monoclinic (P2₁/c) Hf0.5Zr0.5O2 with (-111) faces, 6 layers of cations thick, at its crystal's own lattice, with both faces ended alike, doped with 1 × (1 Ti for Hf) in the cell. What changes is the ending.", "A free film of Hf0.5Zr0.5O2, 6 layers of cations thick, with 4 in each, at its crystal's own lattice, doped with 1 × (1 Ti for Hf) in the cell. What changes is the phase and its face."], "method": "Plane-wave PAW DFT in VASP 6.6.1, with static nuclei and a 600 eV cutoff, on a neutral periodic film of Zr12Hf11TiO48 with 14 Å of vacuum and a dipole correction. It was cut from the crystal's r²SCAN+rVV10 structure (indexed on a cell of 5.107, 5.209 and 5.268 Å at 90.0°, 99.2° and 90.0°), with a face of 6.726 × 7.295 Å at 63.6°. Hf and Zr fill alternate planes, which cross the film. Energies are on a 1×2 k-mesh that is shifted off Γ. Levels are on a 2×2 one with Γ, which can miss a band's edge, and so are HSE06's energies, as differences from r²SCAN+rVV10's. One-shot HSE06 is HSE06's energy and levels on r²SCAN+rVV10's orbitals, without self-consistency. There is no vibrational energy, substrate or electrode. The cell has 24 cation sites, 4 in each layer, so the dopants aren't dilute. At each depth the learned potential PET-MAD, with an electrostatic term of ours, searched their sites and surroundings, from the undoped film's r²SCAN+rVV10 structure. The dopants stay in the named layers of cations, or for an anion beside them, and anything that only balances their charge may lie about a layer further. The middle is only 2 layers under a face's, so it isn't the bulk. It is both central layers, which dopants may share, so the sign of the vacuum's step there can depend on which the search took. A dopant may also take a Zr's place, and that Zr then takes a nearby Hf's in its layer. r²SCAN+rVV10 relaxed the lowest few, with every atom free and steps from PET-MAD, and the other functionals' values are single points on the lowest that keeps the phase, or failing that the lowest. For the solution energy the undoped film takes up 1 cation of rutile TiO2 and gives off 1 cation of monoclinic HfO2. By our own mark, a doped film keeps its phase if the bonds of the half of its cations that lie furthest from the dopants are, as vectors, within 0.16 Å of the undoped film's on average.", "known_errors": ["r²SCAN+rVV10's segregation energies, against 4 estimated from annealed surfaces (Y in ZrO2 and Al2O3, Ca in MgO and Mg in Al2O3): 143% off on average (our mark is 50%), and 3 are too large in size; 4 of 4 have the right sign. This missed our marks. Their trends across dopants, and the solution energies, are unchecked.", "The crystals' ionisation energies in HSE06, one-shot or self-consistent, against 9 from photoemission on oxides and GaN: 7% off on average (our mark is 10%), and 3 are too large in size; the changes between them are 71% off (mark 50%), and 24 of 27 go the right way. This missed our marks.", "A search with twice the effort, from another seed, found a lower form, by over 0.05 eV a cell, in 3 of 35 of the dopants' depths that keep their phase. The largest gain was 1.05 eV a cell, or 70% of their mean solution energy.", "In PBEsol, Quantum ESPRESSO's energies for each area differ from VASP's by 1.1% on average, in 82 of our bare films.", "On average over the 306 of our bare Hf0.5Zr0.5O2 films that had both, one-shot HSE06 differs from self-consistent HSE06 by 0.2% in the energy for each area, +0.05 eV (+0.6%) in the ionisation energy and +0.13 eV (+2.4%) in the gap.", "A dopant's own empty level may be further off. One-shot gaps are wider than self-consistent ones by 10% in TiO2, 32% in CeO2, and within 5% of them in our other compounds that had both.", "A doped film often has several nearly tied forms, and which is lowest can change the vacuum's step by 1 eV, or as much as its whole size."], "thickness_at_the_crystal's_density_nm": 1.89, "segregation_energy_eV_per_Ti": {"about": "The film's energy with the dopants there, over that with them in its middle.", "in the top layer": {"r²SCAN+rVV10": -0.269, "r²SCAN": -0.262, "PBEsol": -0.245, "LDA": -0.234, "one-shot HSE06": -0.29, "methods_agree_on_the_sign": "yes"}, "in the second layer": {"r²SCAN+rVV10": 0.023, "r²SCAN": 0.021, "PBEsol": 0.022, "LDA": 0.026, "one-shot HSE06": 0.015, "methods_agree_on_the_sign": "too close to tell"}}, "about_the_edges": "Against the vacuum beside each face. The film's own edges are its last filled and first empty levels, wherever in the film they lie.", "the_undoped_film's_own_edges_eV": {"r²SCAN+rVV10": {"top": {"ionisation_energy": 6.82, "electron_affinity": 2.87}, "bottom": {"ionisation_energy": 6.84, "electron_affinity": 2.89}, "gap": 3.95}, "one-shot HSE06": {"top": {"ionisation_energy": 7.57, "electron_affinity": 2.43}, "bottom": {"ionisation_energy": 7.59, "electron_affinity": 2.44}, "gap": 5.15}}, "about_the_sites": "Coordinations are Hoppe's effective ones, with their weighted bond lengths, and charges are Bader's.", "with_the_dopants": {"in the top layer": {"search": "PET-MAD relaxed 178 starts, of which 0 left the phase, and r²SCAN+rVV10 relaxed 3. Of PET-MAD's starts, 4 came from the forms that like dopants or hosts take. The others ended +0.04 and +0.05 eV from this one.", "r²SCAN+rVV10_change_in_the_bonds_far_from_them_A": 0.0, "that_change_in_each_layer_from_the_top_A": [0.15, 0.03, 0.01, 0.0, 0.0, 0.0], "solution_energy_eV_per_Ti": {"r²SCAN+rVV10": 0.072, "r²SCAN": 0.076, "PBEsol": 0.056, "LDA": 0.112, "one-shot HSE06": 0.114, "methods_agree_on_the_sign": "yes"}, "change_from_the_undoped_film_in_the_top's_vacuum_over_the_bottom's_eV": {"r²SCAN+rVV10": 0.18, "r²SCAN": 0.18, "PBEsol": 0.17, "LDA": 0.17}, "the_film's_own_edges_eV": {"r²SCAN+rVV10": {"top": {"ionisation_energy": 7.0, "electron_affinity": 3.52}, "bottom": {"ionisation_energy": 6.84, "electron_affinity": 3.36}, "gap": 3.48}, "one-shot HSE06": {"top": {"ionisation_energy": 7.76, "electron_affinity": 2.65}, "bottom": {"ionisation_energy": 7.59, "electron_affinity": 2.48}, "gap": 5.11}}, "r²SCAN+rVV10_sites": [{"what": "Ti", "depth_under_the_top_layer_A": -0.26, "coordination": 3.1, "bond_A": 1.835, "bader_charge_e": 2.26}]}, "in the second layer": {"search": "PET-MAD relaxed 180 starts, of which 0 left the phase, and r²SCAN+rVV10 relaxed 2. Of PET-MAD's starts, 6 came from the forms that like dopants or hosts take. The others ended +0.03 eV from this one.", "r²SCAN+rVV10_change_in_the_bonds_far_from_them_A": 0.01, "that_change_in_each_layer_from_the_top_A": [0.06, 0.09, 0.03, 0.01, 0.01, 0.01], "solution_energy_eV_per_Ti": {"r²SCAN+rVV10": 0.363, "r²SCAN": 0.359, "PBEsol": 0.323, "LDA": 0.373, "one-shot HSE06": 0.419, "methods_agree_on_the_sign": "yes"}, "change_from_the_undoped_film_in_the_top's_vacuum_over_the_bottom's_eV": {"r²SCAN+rVV10": 0.06, "r²SCAN": 0.06, "PBEsol": 0.06, "LDA": 0.06}, "the_film's_own_edges_eV": {"r²SCAN+rVV10": {"top": {"ionisation_energy": 6.85, "electron_affinity": 3.77}, "bottom": {"ionisation_energy": 6.8, "electron_affinity": 3.72}, "gap": 3.08}, "one-shot HSE06": {"top": {"ionisation_energy": 7.6, "electron_affinity": 2.79}, "bottom": {"ionisation_energy": 7.55, "electron_affinity": 2.74}, "gap": 4.8}}, "r²SCAN+rVV10_sites": [{"what": "Ti", "depth_under_the_top_layer_A": 2.82, "coordination": 5.5, "bond_A": 1.998, "bader_charge_e": 2.33}]}, "in the middle": {"search": "PET-MAD relaxed 181 starts, of which 0 left the phase, and r²SCAN+rVV10 relaxed 2. Of PET-MAD's starts, 7 came from the forms that like dopants or hosts take. The others ended +0.05 eV from this one.", "r²SCAN+rVV10_change_in_the_bonds_far_from_them_A": 0.01, "that_change_in_each_layer_from_the_top_A": [0.03, 0.04, 0.08, 0.02, 0.01, 0.0], "solution_energy_eV_per_Ti": {"r²SCAN+rVV10": 0.341, "r²SCAN": 0.339, "PBEsol": 0.301, "LDA": 0.347, "one-shot HSE06": 0.405, "methods_agree_on_the_sign": "yes"}, "change_from_the_undoped_film_in_the_top's_vacuum_over_the_bottom's_eV": {"r²SCAN+rVV10": 0.1, "r²SCAN": 0.1, "PBEsol": 0.1, "LDA": 0.1}, "the_film's_own_edges_eV": {"r²SCAN+rVV10": {"top": {"ionisation_energy": 6.88, "electron_affinity": 3.82}, "bottom": {"ionisation_energy": 6.79, "electron_affinity": 3.74}, "gap": 3.05}, "one-shot HSE06": {"top": {"ionisation_energy": 7.63, "electron_affinity": 2.85}, "bottom": {"ionisation_energy": 7.54, "electron_affinity": 2.76}, "gap": 4.78}}, "r²SCAN+rVV10_sites": [{"what": "Ti", "depth_under_the_top_layer_A": 5.97, "coordination": 5.4, "bond_A": 1.997, "bader_charge_e": 2.33}]}}, "r²SCAN+rVV10_structure_with_the_dopants_in_the_top_layer": {"cell_A": [[6.726, 0.0, 0.0], [3.239, 6.537, 0.0], [0.0, 0.0, 32.2]], "fractional_positions": {"O": "0.4478 0.8538 0.7822; 0.8457 0.9888 0.7699; 0.3932 0.4834 0.7665; 0.0927 0.1549 0.7513; 0.8255 0.5258 0.7512; 0.4901 0.1668 0.7226; 0.0494 0.6991 0.7176; 0.4012 0.8190 0.7068; 0.7816 0.2450 0.6865; 0.1480 0.3548 0.6750; 0.7005 0.8749 0.6690; 0.3902 0.5229 0.6529; 0.1122 0.9020 0.6406; 0.7926 0.5485 0.6268; 0.3533 0.0729 0.6210; 0.7141 0.1878 0.6091; 0.0929 0.5968 0.5880; 0.4520 0.7231 0.5769; 0.0082 0.2475 0.5701; 0.6948 0.8928 0.5561; 0.4181 0.2674 0.5424; 0.0967 0.9175 0.5291; 0.6588 0.4400 0.5232; 0.0128 0.5626 0.5109; 0.3997 0.9610 0.4902; 0.7572 0.0887 0.4789; 0.3129 0.6142 0.4722; 0.0001 0.2593 0.4586; 0.7230 0.6332 0.4441; 0.4017 0.2837 0.4315; 0.9636 0.8062 0.4251; 0.3177 0.9303 0.4129; 0.7018 0.3297 0.3922; 0.0645 0.4537 0.3812; 0.6170 0.9824 0.3742; 0.3075 0.6245 0.3610; 0.0279 0.0019 0.3465; 0.7103 0.6513 0.3334; 0.2681 0.1753 0.3267; 0.6236 0.2872 0.3146; 0.0175 0.6920 0.2950; 0.3689 0.8278 0.2843; 0.9207 0.3537 0.2781; 0.6030 0.9946 0.2550; 0.3348 0.3551 0.2444; 0.0267 0.0280 0.2347; 0.5673 0.5374 0.2315; 0.9423 0.6674 0.2178", "Ti": "0.2216 0.8664 0.7530", "Zr": "0.7232 0.2846 0.7484; 0.6889 0.8389 0.7389; 0.0296 0.6673 0.6510; 0.9906 0.2129 0.6367; 0.3375 0.0304 0.5521; 0.2950 0.5805 0.5393; 0.6421 0.3969 0.4546; 0.6004 0.9460 0.4410; 0.9473 0.7647 0.3565; 0.9040 0.3167 0.3436; 0.2454 0.1317 0.2620; 0.1972 0.6818 0.2445", "Hf": "0.1730 0.3981 0.7391; 0.5096 0.2115 0.6581; 0.4671 0.7626 0.6444; 0.8128 0.5830 0.5604; 0.7718 0.1322 0.5468; 0.1178 0.9489 0.4622; 0.0761 0.4993 0.4493; 0.4215 0.3158 0.3651; 0.3849 0.8615 0.3505; 0.7333 0.6810 0.2628; 0.6860 0.2397 0.2539"}}, "run_times": ["a crystal's r²SCAN+rVV10 relaxation in VASP, with steps from PET-MAD, 2 runs (12 atoms): 255 to 473 s each on 16 vCPUs (AMD EPYC).", "a search of the faces with the learned potential PET-MAD, 2 runs (72 atoms): 281 to 416 s each on 16 vCPUs (AMD EPYC, Intel Xeon).", "a film's r²SCAN+rVV10 relaxation in VASP, with steps from PET-MAD, 8 runs (72 atoms): 932 to 2,009 s each on 16 vCPUs (AMD EPYC, Intel Xeon).", "a search of the dopants' sites with the learned potential PET-MAD, 6 runs (72 atoms): 111 to 179 s each on 32 vCPUs (AMD EPYC, Intel Xeon).", "a search of the dopants' sites with the learned potential PET-MAD, 5 runs (72 atoms): 27 to 91 s each on 8 vCPUs (AMD EPYC).", "a film's single points in VASP, in r²SCAN+rVV10, r²SCAN, PBEsol and the LDA, with Bader's charges by critic2, 4 runs (72 atoms): 1,475 to 2,024 s each on 16 vCPUs (AMD EPYC).", "a film's one-shot HSE06 single point in VASP, after one in r²SCAN+rVV10, 4 runs (72 atoms): 952 to 1,561 s each on 32 vCPUs (AMD EPYC, Intel Xeon).", "a crystal's single points in VASP, in r²SCAN+rVV10, r²SCAN, PBEsol and the LDA, with Bader's charges by critic2, 2 runs (6 to 12 atoms): 170 to 233 s each on 8 vCPUs (AMD EPYC).", "a crystal's one-shot HSE06 single point in VASP, after one in r²SCAN+rVV10, 3 runs (6 to 12 atoms): 135 to 269 s each on 8 vCPUs (AMD EPYC).", "a crystal's r²SCAN+rVV10 relaxation in VASP, with steps from PET-MAD (6 atoms): 218 s on 8 vCPUs (AMD EPYC).", "a crystal's single points in VASP, in r²SCAN+rVV10, r²SCAN, PBEsol and the LDA, with Bader's charges by critic2 (12 atoms): 176 s on 16 vCPUs (AMD EPYC)."]}